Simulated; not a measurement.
{"formula": "CeEuOS2", "space_group": "P4/nmm", "property": "electric field gradients and quadrupole couplings", "method": {"name": "r²SCAN", "program": "dft", "known_error": "In our tests on 74 crystals, none a known magnet or with a U, 83 quadrupole couplings lay typically 10% from the measured ones, but small ones can be far off, and in four salts with nearly degenerate d orbitals Fe's Mössbauer splittings were mostly 1.6 to 3 times too large."}, "notes": ["The gradients are for atoms at rest. Vzz is the tensor's principal value of largest size. A coupling is the size of eQVzz/h, for the isotope's tabulated quadrupole moment Q (Stone, IAEA, INDC(NDS)-0833, 2021). A site's number counts its element's sites in the structure's order.", "Spin–orbit coupling is left out, which can move the gradients at and beside Ce and Eu. In our tests it moved some heavy elements' by next to nothing, and Bi's in Bi₂Se₃ by over half.", "We haven't compared a gradient at Eu with measurement, so the known error doesn't cover it.", "The gradients are those of the magnetic state, whose order, uneven filling of the orbitals or slight distortion can give a site a gradient or an asymmetry that the structure's symmetry forbids. Where it makes a site's atoms differ, the largest is given. An NQR line leaves out the hyperfine field of that order, which would split it.", "The remaining notes are on the crystal's structure and ground state.", "r²SCAN leaves the 4f electron of trivalent Ce at the Fermi level, which can make an insulator a metal. A partly filled 4f shell has several states in r²SCAN, and a calculation can end in one that is up to 0.1 eV per atom above the lowest. r²SCAN can make the volume of a compound of divalent Eu 5% too small.", "r²SCAN can give a metal moments that are too large, or that the real one lacks, and can choose the wrong order."], "caution": "Some of these results are doubtful; see the notes after them.", "structure": {"origin_choice": 2, "cell": {"a": 3.953, "c": 13.858}, "sites": [["Ce", "2c", 0.25, 0.25, 0.0906], ["Eu", "2c", 0.25, 0.25, 0.6162], ["O", "2a", 0.75, 0.25, 0], ["S", "2c", 0.25, 0.25, 0.4034], ["S", "2c", 0.25, 0.25, 0.8174]], "relaxed_in": "r²SCAN", "starting_structure": "a guess, made by putting other elements into another crystal's structure, and relaxing or resizing it with learned potentials"}, "values": {"sites": {"Ce": {"Vzz_1e21_V_per_m2": null}, "Eu": {"Vzz_1e21_V_per_m2": 8.93, "asymmetry": 0.0, "isotope": "151Eu", "quadrupole_coupling_size_MHz": 195, "highest_NQR_line_MHz": 58.5}, "O": {"Vzz_1e21_V_per_m2": 0.21, "asymmetry": 0.0, "Vzz_axis": "along c", "isotope": "17O", "quadrupole_coupling_size_MHz": 0.13, "highest_NQR_line_MHz": 0.039}, "S1": {"Vzz_1e21_V_per_m2": 1.54, "asymmetry": 0.0, "isotope": "33S", "quadrupole_coupling_size_MHz": 2.59, "highest_NQR_line_MHz": 1.29}, "S2": {"Vzz_1e21_V_per_m2": -2.38, "asymmetry": 0.0, "isotope": "33S", "quadrupole_coupling_size_MHz": 3.99, "highest_NQR_line_MHz": 2.0}}}, "ground_state": {"method": "r²SCAN", "program": "dft", "energy_above_hull_meV_per_atom": 0, "magnetic_order": "ferromagnetic"}, "notes_on_the_results": {"notes": ["In 10²¹ V/m², Vzz comes out as +5.92 (asymmetry 0.00) at Ce. That isn't given as a value, since the f shell may be partly filled, and this calculation can't be relied on for which of its orbitals are filled.", "By Löwdin's projections, O's p orbital along the axis of Vzz holds 1.61 electrons, and the two across it 1.61 each on average. These counts move charge from anions to cations, so they compare only between sites with like neighbours, and to about 0.03 electron. In our tests an imbalance of under 0.2 electron followed the gradient poorly.", "At Eu, S1 and S2, a coarser mesh of k-points may change the gradient by up to a quarter, or by 0.04 × 10²¹ V/m² where it is small.", "The remaining notes are on the crystal's structure and ground state.", "r²SCAN puts europium's filled 4f states too high, which often closes a gap, and then makes its magnetic order unreliable. In that functional the crystal's electrons nearly fill whole bands, so the real one may well be a semiconductor."]}, "run_times": {"this_property": ["r²SCAN single point with electric field gradients, 2 runs (10 atoms, spin-polarised): 2.6 min (864 k-points) and 12 min (1,800 k-points) on 16 vCPUs (Intel Xeon).", "r²SCAN single point (10 atoms, 512 k-points, spin-polarised): 6.0 min on 16 vCPUs (Intel Xeon).", "Together these used 5.6 vCPU-hours."]}}